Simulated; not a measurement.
{"fragment": "SiClF3", "formula": "SiClF3", "face": "CsCl-type RuSi(110)", "about": "Part of a network of reactions for the thermal atomic layer deposition of RuSi on itself. The slab was cut from the crystal at rev-vdW-DF2's lattice (a = 2.931 Å), and is 6.3 Å thick, with its lowest 50% of atoms held and Ru and Si outermost. In rev-vdW-DF2 it had the lowest surface energy of 8 endings of 5 low-index faces that aren't polar, each in its smallest cell, at chemical potentials midway between those of the film's equilibria with its two neighbouring solids. In rev-vdW-DF2's tests of this slab with Cl, CO and an adatom, a finer k-mesh than the energies' moved an energy of adsorption by up to 0.03 eV (1.5%), a wider cell (where the site was the same) by 0.02 eV (1.1%), and more held layers by 0.04 eV (2.2%), where the percentages are of those energies' mean size. The film is taken to be this form of the crystal, though it may grow in another, or be amorphous.", "method": "Plane-wave PAW DFT. rev-vdW-DF2 made the structures and vibrations, from starts that learned potentials proposed, and r²SCAN+rVV10, optB88-vdW and RPBE are single points on those structures. optB88-vdW is close kin to rev-vdW-DF2, so their agreement shows little, and RPBE has no dispersion, so it binds large fragments too weakly. A star marks what is adsorbed. Each fragment is alone in its cell on a clean face, where a film that grows is crowded and rough. Energies are electronic, with no zero-point energy unless they say so. The slab is Ru32Si32, with its lowest 32 atoms held, in a cell of 0.97 nm² by 25 Å, with a dipole correction. Its k-mesh is 2×2 shifted for structures and 3×3 for energies, which are extrapolated from a Gaussian smearing of 0.2 eV. Each energy had a search for lower electronic states. rev-vdW-DF2's also tested for a magnet, and the other methods have spin only where it found one. Free molecules and solids were relaxed in rev-vdW-DF2 too, in cells and meshes of their own, and each method has one cutoff for them and the slab. Atoms count as bonded within 1.22 times the sum of their covalent radii plus 0.1 Å, and hollows of different stacking aren't told apart. Wavenumbers are with the slab held still, so by the reduced mass the stretch of a bond to one of its atoms is too low, by up to about half where that atom is much the lighter.", "search": "The learned potential PET-MAD relaxed 112 starts, which were made by bringing the free molecule down onto the face, so a form that lies behind a barrier isn't among them. It then tried 96 changes to the lowest. Another learned potential relaxed 144 more starts. DFT relaxed 5 of the proposed structures.", "known_errors": ["Against 9 binding energies of H, O and small molecules on Ru, Rh and Ir, derived from measurements, the mean absolute error was 0.33 eV (29% of the mean size) in rev-vdW-DF2, 0.49 (43%) in r²SCAN+rVV10, 0.33 (29%) in optB88-vdW and 0.29 (25%) in RPBE. In rev-vdW-DF2, all of them were too strong. RPBE's error is mostly that of NH₃ and two alkanes, which it binds too weakly or not at all. In rev-vdW-DF2, 7 differences between them of over 0.2 eV (0.61 on average) were 25% off, and 100% had the right sign. So rev-vdW-DF2 missed our pass mark (0.2 eV and 25%, with differences under 50% off and 85% right in sign). Trends between faces are barely tested. No measured case had a halogen, a precursor or a large ligand, or was on Mo or a compound.", "A random 75 early fragments were searched again, about three times as hard and from another seed. In rev-vdW-DF2 that found a state over 0.1 eV lower (3% of a mean formation energy) in 6 of them, by at most 0.8 eV. The larger ones among them had had about 50 to 65 starts on PET-MAD, where later ones have 112."], "adsorption_energy_eV": {"reaction": "SiClF3(g) → SiClF3*", "rev-vdW-DF2": -0.26, "r²SCAN+rVV10": -0.33, "optB88-vdW": -0.35, "RPBE": 0.17, "range": "0.52 eV, 187% of their mean size (0.09 eV without RPBE)", "signs": "differ, but only by RPBE's"}, "formation_energy_eV": {"reaction": "3 HF(g) + SiH4(g) + HCl(g) → SiClF3* + 4 H2(g)", "rev-vdW-DF2": -4.9, "r²SCAN+rVV10": -5.31, "optB88-vdW": -5.17, "RPBE": -3.99, "range": "1.32 eV, 27% of their mean size (0.41 eV without RPBE)", "signs": "agree"}, "desorption": {"about": "Whole, by detailed balance with an ideal gas, assuming that every collision sticks with no barrier, on 15 sites a nm². It may react sooner. The adsorbate's atoms vibrate harmonically on a rigid slab, with imaginary modes and those under 50 cm⁻¹ raised to that, which understates the entropy of what is loosely bound.", "°C": [200, 300, 400], "rev-vdW-DF2_zero_point_change_on_adsorbing_eV": 0.02, "free_energy_of_adsorption_at_10_Pa_eV": {"rev-vdW-DF2": [0.89, 1.12, 1.34], "r²SCAN+rVV10": [0.82, 1.05, 1.27], "optB88-vdW": [0.81, 1.03, 1.26]}, "log10_rate_constant_per_s": {"rev-vdW-DF2": [13.4, 13.7, 13.8], "r²SCAN+rVV10": [12.6, 13.1, 13.3], "optB88-vdW": [12.5, 12.9, 13.2], "range": [0.9, 0.8, 0.6]}, "unbound_at_this_structure_or_too_weakly_bound_for_a_rate_in": ["RPBE"]}, "in_rev-vdW-DF2": {"bonded": "no bond to the slab", "bonds_to_the_slab_Å": "none, and the nearest contact is 3.50 Å", "own_bonds_Å": {"F1–Si2": 1.58, "Si2–F3": 1.58, "Si2–F4": 1.58, "Si2–Cl5": 2.02}, "bader_charge_e": -0.05, "bader_charges_e": {"F1": -0.85, "Si2": 3.22, "F3": -0.83, "F4": -0.85, "Cl5": -0.74}, "work_function_eV": {"clean": 5.14, "with_it": 5.08}, "largest_move_of_a_slab_atom_Å": 0.01, "wavenumbers_cm-1": "8 12 20 31 33 37 206 208 317 325 328 553 828 956 964", "poses_and_their_eV_above_it_on_the_structures_mesh": [["no bond to the slab", 0.0], ["no bond to the slab", 0.02], ["no bond to the slab", 0.05]], "structure_Å": "F1 0.00 0.00 3.37; Si2 -1.47 -0.07 3.95; F3 -1.39 -0.01 5.52; F4 -2.27 1.19 3.44; Cl5 -2.38 -1.77 3.36"}, "run_times": ["a search for a fragment's poses with the learned potential PET-MAD (69 atoms): 505 s on 16 vCPUs (Intel Xeon).", "relaxations with a learned potential, and not DFT (69 atoms): 14 s on one shared H100.", "rev-vdW-DF2 relaxation of a slab, 6 runs (64 to 69 atoms): 22 to 380 s each on 16 vCPUs (AMD EPYC, Intel Xeon).", "rev-vdW-DF2 single point on a slab, with a search for lower electronic states, 3 runs (64 to 69 atoms): 13 to 244 s each on 16 vCPUs (AMD EPYC).", "r²SCAN+rVV10 single point on a slab, with a search for lower electronic states, 2 runs (64 to 69 atoms): 71 to 79 s each on 16 vCPUs (AMD EPYC).", "optB88-vdW single point on a slab, with a search for lower electronic states, 2 runs (64 to 69 atoms): 22 to 27 s each on 16 vCPUs (AMD EPYC).", "RPBE single point on a slab, with a search for lower electronic states, 2 runs (64 to 69 atoms): 19 to 24 s each on 16 vCPUs (AMD EPYC).", "rev-vdW-DF2 force constants of an adsorbate by finite differences in the DFT code (69 atoms): 294 s on 16 vCPUs (AMD EPYC)."]}